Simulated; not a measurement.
{"formula": "La2Mo2O9", "space_group": "P1", "property": "Bader charges", "method": {"name": "r²SCAN, with Bader's analysis of the density", "program": "our DFT code", "known_error": "In our tests on over 100 crystals, our DFT code's and VASP's mean charges of an element differed by 0.01 e in the median, and by about 0.3 e at most, in perchlorates, where our DFT code's match a calculation with all the electrons."}, "notes": ["Sites are numbered by element in the order of the structure's list, and are given only where an element's atoms differ by 0.05 e or more.", "A Bader charge is not an oxidation state: in a salt it's usually smaller, and in an alloy it also counts how the atoms share the space.", "Our own script averages the atoms' charges, and gives any maximum of the density on a bond between two like atoms of a non-metal or metalloid to those atoms.", "The remaining notes are on the crystal's structure and ground state.", "In a wide-gap oxide of Ti, V, Nb, Ta, Mo or W, the gap in r²SCAN is typically 0 to 15% below the measured edge of absorption, by our tests."], "caution": "The crystal's structure or ground state is in some doubt; see the notes after the results.", "values": {"mean_charges_e": {"La": 2.27, "Mo": 2.76, "O": -1.12}, "charges_of_unlike_sites_e": {"Mo1": 2.8, "Mo2": 2.71, "Mo3": 2.78, "Mo4": 2.76, "O1": -1.07, "O2": -1.2, "O3": -1.08, "O4": -1.19, "O5": -1.09, "O6": -1.14, "O7": -1.03, "O8": -1.1, "O9": -1.1, "O10": -1.1, "O11": -1.05, "O12": -1.1, "O13": -1.3, "O14": -1.09, "O15": -1.12, "O16": -1.21, "O17": -1.07, "O18": -1.11}, "mean_basin_volumes_Å3": {"La": 18.1, "Mo": 10.0, "O": 14.4}}, "structure": {"cell": {"a": 7.049, "b": 7.21, "c": 7.323, "alpha": 93.56, "beta": 90.48, "gamma": 88.6}, "sites": [["La", "1a", 0, 0, 0], ["La", "1a", 0.2243, 0.4189, 0.3032], ["La", "1a", 0.5139, 0.2349, 0.8321], ["La", "1a", 0.744, 0.7601, 0.5812], ["Mo", "1a", 0.0463, 0.4173, 0.7728], ["Mo", "1a", 0.1914, 0.9126, 0.4744], ["Mo", "1a", 0.5294, 0.7876, 0.0215], ["Mo", "1a", 0.7017, 0.2966, 0.3609], ["O", "1a", 0.0478, 0.0057, 0.6553], ["O", "1a", 0.1965, 0.3296, 0.9676], ["O", "1a", 0.212, 0.0704, 0.3015], ["O", "1a", 0.2578, 0.3506, 0.6272], ["O", "1a", 0.3657, 0.681, 0.1657], ["O", "1a", 0.3533, 0.9614, 0.9479], ["O", "1a", 0.4094, 0.8444, 0.5642], ["O", "1a", 0.5364, 0.256, 0.1753], ["O", "1a", 0.5798, 0.5974, 0.8576], ["O", "1a", 0.5673, 0.4993, 0.4459], ["O", "1a", 0.6667, 0.1195, 0.5116], ["O", "1a", 0.7178, 0.8383, 0.1839], ["O", "1a", 0.7033, 0.9432, 0.8522], ["O", "1a", 0.8563, 0.2843, 0.8597], ["O", "1a", 0.9132, 0.2711, 0.2247], ["O", "1a", 0.9069, 0.4335, 0.5476], ["O", "1a", 1.02, 0.6583, 0.8346], ["O", "1a", 1.0519, 0.7246, 0.3853]], "relaxed_in": "r²SCAN", "starting_structure": "a calculated one from the Materials Project"}, "ground_state": {"method": "r²SCAN", "program": "our DFT code", "energy_above_hull_meV_per_atom": 18, "magnetic_order": "none"}, "notes_on_the_results": {"notes": ["The remaining notes are on the crystal's structure and ground state.", "The crystal's relaxation moved far from the starting structure.", "Another structure of this formula, one built by analogy in space group P-1, lies 18 meV per atom below the crystal."]}, "run_times": {"this_property": ["Our DFT code, r²SCAN single point with Bader charges (26 atoms, 108 k-points): 29 s on 16 vCPUs (AMD EPYC)."]}}